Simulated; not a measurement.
{"material": "amorphous SiO₂/largely crystalline HfO₂ with an oxide layer of 50% Hg and 50% Lu", "family": "dipole layers between amorphous silica and largely crystalline hafnia", "design": {"dopant": "Lu", "codopant": "Hg", "share": 50}, "added_cations_1e14_per_cm2": {"Hg": 3.63, "Lu": 3.63}, "method": "Learned potentials made this structure. NEP89 quenched the two films, and PET-MAD relaxed them, and then, with every mass set to 25 u, melted the middle of the stack at 5000 K, held it at 3200 K for 4.5 ps, cooled it to 1400 K in 9 ps and then to 100 K, and relaxed it. r²SCAN at 500 eV (PAW, Γ point, dipole correction) then relaxed it for up to 12 steps, towards 0.12 eV/Å. Atoms tagged 0 stayed where the potentials put them, and those tagged 2 moved as one body. The undoped stacks' and crystalline oxides' values were calculated beforehand in the DFT code, with the same PAW files. A threshold shift is the vacuum step of a blank, which is the same stack with a layer of HfO₂, less this stack's.", "check_against_measurements": "This method missed its check: for six elements, differences between mean shifts were 0.32 V off, where 0.25 was allowed and predicting no change gives 0.44. That supports a large change's direction, and not its size. The other quantities are unchecked. No measured shift was compared for Hg. No measured shift was compared for Lu.", "limits": "There is no silicon channel, gate metal or fixed charge, and the layer was put at the interface by hand. The potentials have no explicit long-range electrostatics. PET-MAD's energies favour large dipoles more than r²SCAN's do, so it probably exaggerates differences between layers. The slab's free faces can set its gap. The melt's height is fixed by an assumed volume for each oxide, which the added thickness mostly repeats.", "note": "This is one small glass. Its step scatters from glass to glass by 0.6 to 1.2 V, depending on the layer, so only the mean of many is a prediction. A state's shares are as the DFT code divides it among the atoms, and another division would give other shares.", "zero_of_the_shifts": "The blank only adds HfO₂ to HfO₂, which should shift nothing, yet its vacuum step lies 0.26 ± 0.05 V from that of the stack with no layer, for an unknown cause. So the zero of these shifts is unsure by about that much, and those from the blank were mostly more negative than the measured ones.", "left_out_of_the_mean_because": "the gap was under 0.2 eV", "r2SCAN": {"vacuum_step_hafnia_less_silica_eV": -1.543, "slab_gap_eV": 0.009, "highest_filled_state_shares": {"O": 0.86, "Si": 0.0, "Hf": 0.02, "Lu": 0.06, "Hg": 0.05}, "lowest_empty_state_shares": {"O": 0.83, "Si": 0.0, "Hf": 0.02, "Lu": 0.03, "Hg": 0.11}, "threshold_shift_V": 0.592, "largest_force_left_eV_per_angstrom": 0.094, "dopants": {"Hg": {"effective_coordination_number": 1.97, "oxygen_bond_angstrom": 2.107, "share_of_its_oxygens_on_Si": 0.88, "share_of_its_oxygens_on_Hf": 0.38}, "Lu": {"effective_coordination_number": 5.42, "oxygen_bond_angstrom": 2.201, "share_of_its_oxygens_on_Si": 0.25, "share_of_its_oxygens_on_Hf": 0.8}}, "Si_O_Si_bridges": 42, "oxygens_on_one_Si": 12, "O_O_bonds": 0}, "structure_from_the_learned_potentials": {"cell_angstrom": [10.5, 10.5, 29.0], "elements": "O O O O Si O O Si O O O Si O O Si O O Si O O O O O O O O O O Si O Si O Si O O Si O Si O O O O Si O Si O O Si O O Si Si Si O O Si O O O O O Si Si O Si Si O Si Si Si O O O O O O O O O O Hf Hf Hf Hf Hf O Hf O O Hf Hf O O O O O O O O Hf O O O Hf Hf O Hf O O Hf Hf O Hf O O Hf O O O O O O Hf O O Hf Hf Hf O O Hf Hf Hf O Hf O O O O O O O O O O O Lu Hg O Hg Lu Lu Hg O O O O O O Hg O Lu", "tags": "010000101011000010001100101101100111011101101010101010001111111000110110212121212221211122121222221122121221111222212111122112112111222211111221111111111111111111", "positions_angstrom": [[1.927, 1.31, 7.604], [7.88, 9.109, 17.378], [3.949, 4.829, 5.833], [0.362, 1.265, 5.484], [1.901, 1.433, 5.972], [4.692, 8.739, 5.349], [6.423, 4.974, 13.14], [2.369, 4.428, 5.963], [7.966, 9.689, 12.588], [0.579, 6.617, 7.407], [9.55, 7.848, 13.416], [3.691, 6.52, 16.201], [9.398, 4.539, 7.184], [5.057, 4.369, 8.034], [8.849, 8.543, 6.029], [2.846, 0.21, 5.457], [4.516, 0.891, 11.714], [0.757, 1.27, 8.721], [10.086, 7.746, 5.308], [2.122, 8.178, 5.828], [0.802, 2.248, 9.937], [8.187, 3.409, 12.02], [7.41, 8.107, 5.396], [7.438, 3.297, 8.41], [5.323, 2.621, 9.943], [5.612, 6.641, 6.643], [4.711, 8.034, 9.597], [3.21, 0.18, 13.808], [5.364, 5.053, 6.603], [4.966, 7.051, 15.355], [5.557, 1.132, 10.5], [6.166, 9.104, 7.467], [8.04, 3.655, 6.932], [2.369, 6.928, 10.236], [0.511, 6.262, 11.936], [9.742, 8.943, 8.998], [9.86, 1.13, 7.916], [8.515, 8.975, 13.967], [7.081, 0.96, 10.967], [0.33, 5.208, 9.526], [2.357, 2.89, 5.41], [9.694, 0.864, 11.577], [7.369, 4.752, 11.814], [6.804, 4.389, 6.122], [0.794, 6.542, 10.378], [1.598, 4.3, 7.419], [8.549, 9.593, 9.913], [5.981, 8.136, 6.16], [0.659, 2.879, 12.442], [1.528, 5.65, 5.208], [8.351, 0.007, 11.247], [9.491, 1.085, 6.329], [6.102, 3.822, 9.202], [8.904, 10.156, 5.877], [3.611, 9.394, 7.655], [0.962, 7.053, 5.89], [4.471, 6.694, 11.888], [0.535, 10.034, 9.064], [10.32, 7.707, 9.847], [1.847, 0.639, 11.628], [6.57, 4.849, 10.367], [0.611, 1.658, 11.458], [3.713, 7.639, 10.844], [8.875, 8.168, 7.603], [4.966, 9.235, 8.546], [0.256, 5.11, 7.922], [3.309, 9.019, 11.63], [9.676, 6.346, 12.868], [3.306, 9.262, 6.056], [3.226, 0.025, 12.192], [5.218, 0.101, 9.328], [8.444, 2.309, 6.109], [2.415, 6.515, 23.729], [2.8, 0.098, 20.01], [2.411, 1.266, 23.732], [5.814, 10.202, 20.175], [5.913, 8.955, 23.788], [5.381, 3.702, 16.122], [4.16, 1.305, 21.778], [4.741, 9.25, 17.306], [9.414, 5.144, 22.258], [4.163, 2.559, 23.362], [0.664, 7.807, 23.36], [4.232, 9.327, 19.192], [7.662, 7.808, 23.36], [8.974, 7.743, 19.544], [10.16, 2.557, 16.729], [9.341, 10.416, 20.223], [7.662, 1.308, 21.777], [0.663, 2.557, 23.361], [0.521, 7.413, 19.64], [2.414, 8.956, 23.792], [4.451, 6.491, 17.642], [0.665, 4.029, 21.972], [0.659, 1.307, 21.776], [2.414, 3.707, 23.79], [9.412, 6.512, 23.73], [7.66, 6.558, 21.775], [1.958, 2.652, 19.924], [3.909, 2.153, 19.784], [5.911, 6.514, 23.73], [9.413, 3.703, 23.783], [7.175, 8.288, 14.671], [2.416, 10.394, 22.263], [9.81, 9.324, 16.839], [5.913, 1.266, 23.732], [5.913, 5.144, 22.259], [2.9, 5.135, 15.911], [3.031, 7.803, 19.602], [7.688, 6.078, 19.36], [6.221, 7.916, 16.87], [7.663, 9.281, 21.972], [5.913, 10.394, 22.262], [9.414, 8.952, 23.783], [5.914, 3.706, 23.787], [7.691, 2.387, 19.763], [4.161, 6.556, 21.773], [3.849, 1.589, 17.888], [4.0, 4.07, 18.75], [6.233, 7.933, 19.075], [5.91, 5.501, 20.204], [4.163, 4.029, 21.972], [4.163, 7.806, 23.36], [5.808, 2.585, 20.184], [0.906, 6.093, 18.295], [7.664, 2.559, 23.36], [7.654, 9.552, 19.387], [3.653, 3.367, 16.978], [4.163, 9.279, 21.973], [2.28, 5.279, 20.239], [0.738, 4.136, 19.228], [4.054, 6.006, 19.573], [9.415, 10.394, 22.26], [0.667, 9.28, 21.973], [2.414, 5.144, 22.26], [7.663, 4.03, 21.971], [7.534, 4.063, 18.689], [9.268, 9.973, 14.964], [9.541, 5.242, 20.133], [0.158, 0.67, 17.259], [9.883, 2.573, 19.098], [9.413, 1.262, 23.733], [0.662, 6.555, 21.775], [1.478, 3.493, 17.42], [0.612, 2.626, 15.022], [9.632, 4.519, 17.039], [0.6, 5.776, 16.179], [2.827, 9.187, 15.035], [7.56, 0.911, 18.573], [2.44, 2.872, 14.02], [9.433, 3.194, 13.7], [7.378, 4.243, 16.618], [5.886, 7.404, 13.203], [0.603, 9.056, 18.594], [8.484, 2.699, 15.569], [9.871, 5.28, 14.081], [7.333, 6.287, 17.34], [8.371, 6.059, 11.919], [2.429, 7.557, 16.075], [4.746, 3.845, 13.595], [10.203, 7.608, 16.167], [0.694, 0.758, 19.393]]}, "structure_after_r2SCAN": {"cell_angstrom": [10.5, 10.5, 29.0], "elements": "O O O O Si O O Si O O O Si O O Si O O Si O O O O O O O O O O Si O Si O Si O O Si O Si O O O O Si O Si O O Si O O Si Si Si O O Si O O O O O Si Si O Si Si O Si Si Si O O O O O O O O O O Hf Hf Hf Hf Hf O Hf O O Hf Hf O O O O O O O O Hf O O O Hf Hf O Hf O O Hf Hf O Hf O O Hf O O O O O O Hf O O Hf Hf Hf O O Hf Hf Hf O Hf O O O O O O O O O O O Lu Hg O Hg Lu Lu Hg O O O O O O Hg O Lu", "tags": "010000101011000010001100101101100111011101101010101010001111111000110110212121212221211122121222221122121221111222212111122112112111222211111221111111111111111111", "positions_angstrom": [[1.927, 1.31, 7.604], [7.564, 8.957, 17.38], [3.949, 4.829, 5.833], [0.362, 1.265, 5.484], [1.901, 1.433, 5.972], [4.692, 8.739, 5.349], [6.298, 4.897, 13.099], [2.369, 4.428, 5.963], [7.904, 9.593, 12.549], [0.579, 6.617, 7.407], [9.443, 7.772, 13.477], [3.416, 6.394, 16.136], [9.398, 4.539, 7.184], [5.057, 4.369, 8.034], [8.849, 8.543, 6.029], [2.846, 0.21, 5.457], [4.392, 0.953, 11.691], [0.757, 1.27, 8.721], [10.086, 7.746, 5.308], [2.122, 8.178, 5.828], [0.802, 2.206, 9.973], [8.101, 3.392, 11.974], [7.41, 8.107, 5.396], [7.438, 3.297, 8.41], [5.318, 2.619, 9.936], [5.612, 6.641, 6.643], [4.692, 8.015, 9.58], [3.247, 0.09, 13.823], [5.364, 5.053, 6.603], [4.723, 6.892, 15.32], [5.498, 1.136, 10.515], [6.166, 9.104, 7.467], [8.04, 3.655, 6.932], [2.297, 6.953, 10.201], [0.442, 6.27, 11.934], [9.714, 8.956, 8.993], [9.86, 1.13, 7.916], [8.348, 8.877, 13.95], [6.996, 0.932, 11.047], [0.3, 5.209, 9.528], [2.357, 2.89, 5.41], [9.596, 0.883, 11.638], [7.275, 4.739, 11.786], [6.804, 4.389, 6.122], [0.732, 6.554, 10.368], [1.598, 4.3, 7.419], [8.52, 9.64, 9.89], [5.981, 8.136, 6.16], [0.594, 2.87, 12.444], [1.528, 5.65, 5.208], [8.28, -0.016, 11.252], [9.491, 1.085, 6.329], [6.092, 3.813, 9.183], [8.904, 10.156, 5.877], [3.611, 9.394, 7.655], [0.962, 7.053, 5.89], [4.344, 6.663, 11.86], [0.519, 10.035, 9.078], [10.244, 7.715, 9.867], [1.734, 0.576, 11.751], [6.519, 4.869, 10.339], [0.542, 1.617, 11.477], [3.652, 7.641, 10.79], [8.875, 8.168, 7.603], [4.966, 9.235, 8.546], [0.256, 5.11, 7.922], [3.285, 9.028, 11.58], [9.599, 6.305, 12.847], [3.306, 9.262, 6.056], [3.175, 0.004, 12.196], [5.2, 0.085, 9.355], [8.444, 2.309, 6.109], [2.084, 6.404, 23.701], [2.5, -0.018, 19.966], [2.08, 1.155, 23.704], [5.472, 10.131, 20.131], [5.581, 8.844, 23.759], [5.075, 3.565, 16.105], [3.829, 1.194, 21.749], [4.416, 9.119, 17.252], [9.082, 5.033, 22.229], [3.832, 2.447, 23.333], [0.333, 7.696, 23.331], [3.911, 9.194, 19.146], [7.33, 7.697, 23.331], [8.644, 7.628, 19.558], [9.947, 2.42, 16.706], [8.965, 10.392, 20.181], [7.331, 1.197, 21.748], [0.332, 2.446, 23.332], [0.222, 7.285, 19.634], [2.082, 8.844, 23.763], [4.102, 6.377, 17.614], [0.333, 3.918, 21.943], [0.328, 1.195, 21.747], [2.082, 3.596, 23.761], [9.08, 6.401, 23.701], [7.329, 6.446, 21.746], [1.659, 2.526, 19.921], [3.597, 2.015, 19.775], [5.58, 6.403, 23.701], [9.082, 3.592, 23.754], [6.982, 8.194, 14.62], [2.084, 10.283, 22.234], [9.494, 9.219, 16.846], [5.581, 1.154, 23.704], [5.582, 5.033, 22.23], [2.617, 5.003, 15.878], [2.68, 7.682, 19.56], [7.373, 5.956, 19.386], [5.912, 7.803, 16.847], [7.331, 9.17, 21.943], [5.582, 10.283, 22.234], [9.082, 8.841, 23.754], [5.582, 3.595, 23.758], [7.494, 2.173, 19.737], [3.83, 6.444, 21.744], [3.516, 1.479, 17.865], [3.69, 3.936, 18.752], [5.855, 7.836, 19.063], [5.589, 5.372, 20.163], [3.831, 3.917, 21.944], [3.831, 7.695, 23.331], [5.551, 2.467, 20.112], [0.503, 5.932, 18.273], [7.332, 2.447, 23.332], [7.312, 9.426, 19.37], [3.314, 3.242, 16.981], [3.832, 9.168, 21.944], [1.952, 5.186, 20.199], [0.432, 4.019, 19.285], [3.737, 5.896, 19.552], [9.083, 10.282, 22.232], [0.336, 9.169, 21.945], [2.082, 5.032, 22.231], [7.331, 3.919, 21.942], [7.23, 3.876, 18.666], [9.027, 9.888, 14.994], [9.2, 5.085, 20.106], [-0.116, 0.553, 17.254], [9.579, 2.462, 19.02], [9.082, 1.15, 23.704], [0.331, 6.444, 21.747], [1.161, 3.402, 17.45], [0.443, 2.455, 15.02], [9.295, 4.418, 16.862], [0.345, 5.717, 16.092], [2.673, 9.08, 14.961], [7.224, 0.779, 18.496], [2.3, 2.771, 14.015], [9.317, 3.11, 13.638], [7.074, 4.138, 16.589], [5.723, 7.401, 13.144], [0.27, 8.947, 18.633], [8.266, 2.643, 15.508], [9.793, 5.197, 14.037], [6.986, 6.149, 17.375], [8.281, 6.03, 11.93], [2.152, 7.42, 15.936], [4.624, 3.792, 13.593], [9.906, 7.507, 16.205], [0.392, 0.607, 19.393]]}, "run_times": ["melt and quench of 2 cells with the learned potential PET-MAD, 64 runs (162 atoms): 2,402 to 5,779 s each on 4 vCPUs (AMD EPYC, Intel Xeon).", "r²SCAN relaxation, 122 runs (162 atoms): 155 to 1,559 s each on 16 vCPUs (AMD EPYC, Intel Xeon).", "HSE06 single point, 3 runs (162 atoms): 502 to 911 s each on 16 vCPUs (AMD EPYC, Intel Xeon)."]}